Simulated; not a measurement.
{"step": "WCl6* → WCl5* + Cl*", "covered_by": "I*, 6 in the cell, or 4.8 a nm²", "face": "tetragonal WSi₂(112)", "about": "Part of a network of reactions for the thermal atomic layer deposition of WSi2 on itself. The slab was cut from the crystal at rev-vdW-DF2's lattice (a = 3.226, c = 7.858 Å), and is 8.4 Å thick, with its lowest 57% of atoms held and Si outermost. In rev-vdW-DF2 it had the lowest surface energy of 19 endings of 9 low-index faces that aren't polar, each in its smallest cell, at chemical potentials midway between those of the film's equilibria with its two neighbouring solids. In rev-vdW-DF2's tests of this slab with Cl, CO and an adatom, a finer k-mesh than the energies' moved an energy of adsorption by up to 0.005 eV (0.3%), a wider cell (where the site was the same) by 0.04 eV (2.4%), and more held layers by 0.09 eV (5.5%), where the percentages are of those energies' mean size. Its outer atoms shift off their symmetric places, in patterns that lie within 0.02 eV a cell of one another. The film is taken to be this form of the crystal, though it may grow in another, or be amorphous.", "method": "Plane-wave PAW DFT in our DFT code. rev-vdW-DF2 made the structures and vibrations, from starts that learned potentials proposed, and r²SCAN+rVV10, optB88-vdW and RPBE are single points on those structures. optB88-vdW is close kin to rev-vdW-DF2, so their agreement shows little. RPBE has no dispersion, so it binds large fragments too weakly, to the slab and to each other. A star marks what is adsorbed. Energies are electronic, with no zero-point energy unless they say so. PET-MAD ran with D3 dispersion. The slab is W24Si60, with its lowest 48 atoms held, in a cell of 1.24 nm² by 30 Å, with a dipole correction. Its k-mesh is 2×2 shifted for structures and 3×3 for energies, which are extrapolated from a Gaussian smearing of 0.2 eV. Each energy had a search for lower electronic states. rev-vdW-DF2's also tested for a magnet, and the other methods have spin only where it found one. In a bond or a structure the slab's atoms are marked (s) and the layer's (l), and z is from the slab's highest atom under the layer alone. Atoms count as bonded within 1.22 times the sum of their covalent radii plus 0.1 Å, and hollows of different stacking aren't told apart. Wavenumbers are with the slab held still, so by the reduced mass the stretch of a bond to one of its atoms is too low, by up to about half where that atom is much the lighter. The layer is held still too, so the stretch of a heavy atom's bond to one of its light atoms can be several times too low. The layer's copies are spectators, and whatever the equation names is added to them. Every structure has that same count, which stay whole on the slab but are arranged anew, and its energy is taken against the layer alone, as its own search arranged it, which needn't be the lowest way. What is added can squeeze the spectators into the rest of a small cell, which can cost more than on a wide face at this coverage. Only a metal atom that is added, bare or in a complex, may bond to spectators, and not if one of its ligands is their like. Any other bond to one counts as another species, and so as another step. Whether such a layer would form, or last at a process's temperature, isn't tested here. Each reactant and product is at its lowest found, in a cell of its own with the whole layer. But WCl6* was sought by landing the free molecule, so a lower form may lie behind a barrier. A path may pass through such a form, and the values still count from the given one.", "the_layer_alone_in_rev-vdW-DF2": {"copies_by_their_bonds": {"I to 1 Si": 6}}, "search": "The learned potential PET-MAD began 18 scans and 40 guesses with the bonds half made, tried tops in 64 further arrangements of the spectators, and refined the lowest. DFT tried 2 of its lowest paths, and a lower one may exist. Moves between sites, of the spectators too, are taken to be faster than the step.", "known_errors": ["Against 15 barriers of small molecules on Ru, Rh, Ir and NiAl, derived from measurements (three are those of functionals that match molecular beams, one of them RPBE), the mean absolute error was 0.41 eV (46% of the mean size) in rev-vdW-DF2, 0.50 (55%) in r²SCAN+rVV10, 0.35 (39%) in optB88-vdW and 0.16 (18%) in RPBE. On average rev-vdW-DF2 put the 7 from the gas 0.56 eV (77%) too low, the 5 splittings on the surface 0.29 eV (31%) too low and the 3 recombinations 0.28 eV (22%) too high. In rev-vdW-DF2, 29 differences between them of over 0.2 eV (0.87 on average) were 58% off, and 86% had the right sign. So rev-vdW-DF2 missed our pass mark (0.2 eV and 25%, with differences under 50% off and 85% right in sign). RPBE met it. Trends between faces are barely tested. No measured case had a halogen, a precursor or a large ligand, or was on Mo or a silicide.", "In all 26 whole reactions that were checked against tabulated enthalpies (of metal halides, carbonyls and RuO₄), all four methods put the way from the gaseous precursor to the film too far uphill, by a mean 1.6 to 1.9 eV a molecule (47% to 57% of the mean size). Their spread doesn't show this error, and how it's shared among the steps is unknown.", "That check is of clean faces. Among spectators only two values were checked, water's binding among O on Ru and CO's barrier to burning among O on Rh (with 0.44 of a layer, against the measured 0.5), and the mean absolute error was 0.18 eV (20% of the mean size) in rev-vdW-DF2, 0.33 (37%) in r²SCAN+rVV10, 0.18 (21%) in optB88-vdW and 0.27 (30%) in RPBE. These are too few for a pass.", "A lower arrangement may exist. A fragment that is no step's reactant has seldom had such a start.", "Of 161 random states and tops on covered faces, a search twice as long from another seed found one lower by over 0.1 eV for 29 (18%), by 1.12 eV at most, and only a higher one for 25. It found one for 1 of the 2 that had none.", "In 14 random cases with no spin in the narrower cells, VASP's r²SCAN+rVV10 gave the saddles' heights over their two ends within 0.008 eV of this program's on average (1.0% of their mean size), and 0.04 eV at worst."], "outcome": "The top is a saddle that was converged on DFT's forces, with a negative curvature along its mode. DFT relaxations from its two sides gave the structures before and after it. Those could stop at 0.05 eV/Å, so either may be a shelf and no true minimum.", "top_above_the_reactants_eV": {"covered": {"rev-vdW-DF2": 0.29, "r²SCAN+rVV10": 0.23, "optB88-vdW": 0.25, "RPBE": 0.66, "range": "0.43 eV, 120% of their mean size (0.06 eV without RPBE)"}, "clean": {"rev-vdW-DF2": 0.03, "r²SCAN+rVV10": 0.01, "optB88-vdW": 0.02, "RPBE": -0.04}}, "top_above_the_free_molecule_eV": {"covered": {"rev-vdW-DF2": -0.19, "r²SCAN+rVV10": -0.39, "optB88-vdW": -0.37, "RPBE": 1.53, "range": "1.92 eV, 310% of their mean size (0.20 eV without RPBE)", "signs": "differ, but only by RPBE's"}, "clean": {"rev-vdW-DF2": -2.24, "r²SCAN+rVV10": -2.82, "optB88-vdW": -2.4, "RPBE": -1.34}}, "rise_of_the_top_from_the_clean_face_eV": {"rev-vdW-DF2": 2.05, "r²SCAN+rVV10": 2.43, "optB88-vdW": 2.03, "RPBE": 2.86, "range": "0.83 eV, 35% of their mean size (0.40 eV without RPBE)", "signs": "agree"}, "rates": {"about": "By transition-state theory, at kT/h over the highest in free energy of the top and the two sides, with no tunnelling, diffusion or count of equivalent paths. Where two fragments meet, a constant is per site, and is to be multiplied by both coverages. The adsorbate's atoms vibrate harmonically on a rigid slab, with imaginary modes and those under 50 cm⁻¹ raised to that, which understates the entropy of what is loosely bound. They leave out the layer's own vibrations and the entropy of its arrangements. The products apart have no energy here, so no rise to them is counted.", "°C": [200, 300, 400], "forward": {"rev-vdW-DF2_zero_point_change_to_the_top_eV": -0.02, "rev-vdW-DF2_prefactor_over_the_top_at_300_°C_per_s": "3.1e+12", "log10_rate_constant_per_s": {"rev-vdW-DF2": [9.5, 10.1, 10.5], "r²SCAN+rVV10": [10.2, 10.6, 10.9], "optB88-vdW": [9.9, 10.4, 10.7], "RPBE": [5.6, 6.8, 7.7], "range": [4.6, 3.8, 3.2], "range_without_RPBE": [0.7, 0.5, 0.4]}}, "from_the_gas": {"about": "Of an ideal gas that is trapped at every collision, and then either leaves or takes this step, on 15 sites a nm². It assumes a free way to where the path begins, which may be a ready hole in the layer, so the real chance may be orders of magnitude lower.", "collisions_per_site_and_s_at_10_Pa": [4100.0, 3700.0, 3400.0], "log10_chance_per_collision_if_the_way_in_is_free": {"rev-vdW-DF2": [-2.2, -2.4, -2.4], "r²SCAN+rVV10": [-0.4, -0.7, -1.0], "optB88-vdW": [-0.5, -0.9, -1.1], "RPBE": [-20.5, -17.5, -15.3], "range": [20.1, 16.8, 14.3], "range_without_RPBE": [1.8, 1.7, 1.4]}}}, "in_rev-vdW-DF2": {"apart": {"WCl6*": "it lies clear of the slab", "Cl*": "Cl to 1 Si"}, "along_the_path": {"before": {"eV_against_the_top_on_the_structures_mesh": -0.27, "parting_W1–Cl2_Å": 2.33, "bonded": "it lies clear of the slab"}, "top": {"eV_against_the_top_on_the_structures_mesh": 0.0, "parting_W1–Cl2_Å": 2.62, "bonded": "Cl to 1 Si"}, "after": {"eV_against_the_top_on_the_structures_mesh": -0.19, "parting_W1–Cl2_Å": 4.02, "bonded": "Cl to 1 Si"}}, "at_the_top": {"bonds_to_the_slab_Å": {"Cl2–Si(s)": [2.41]}, "own_bonds_Å": {"W1–Cl2": 2.62, "W1–Cl3": 2.31, "W1–Cl4": 2.31, "W1–Cl5": 2.3, "W1–Cl6": 2.26, "W1–Cl7": 2.31}, "bader_charge_e": -0.64, "bader_charges_e": {"W1": 2.18, "Cl2": -0.63, "Cl3": -0.46, "Cl4": -0.46, "Cl5": -0.44, "Cl6": -0.39, "Cl7": -0.44}, "work_function_eV": {"the_layer_alone": 5.3, "with_it": 5.55}, "moment_of_the_cell_μB": 0.66, "wavenumbers_cm-1": "23 29 37 39 64 67 78 88 109 122 150 159 164 166 174 194 302 341 344 353 382", "to_the_nearest_spectators_Å": ["Cl7–I(l) 3.45", "Cl5–I(l) 3.48", "Cl3–I(l) 3.53"], "structure_Å": "W1 0.00 0.00 4.68; Cl2 -0.16 -0.84 2.21; Cl3 -1.46 1.65 3.99; Cl4 1.82 1.26 4.01; Cl5 1.38 -1.81 5.02; Cl6 0.12 0.74 6.81; Cl7 -1.79 -1.39 5.10; Si(s) 0.18 -0.56 -0.16; I(l) -3.92 -0.84 2.44; I(l) 3.67 -1.45 2.42; I(l) 0.42 3.38 1.55"}}, "notes": ["WCl6* is bound differently on the clean face (Cl to 1 Si (×2)), so the two faces' values are of unlike states.", "Where a top lies below the reactants or the products, the barrier is only the rise to the higher of those.", "In RPBE the reactant lies above the free molecule at this structure, so barriers and rates from that state mean little there."], "doubts": ["Some of these results are doubtful; see the notes after them."], "notes_on_the_results": {"doubts": ["In rev-vdW-DF2 1 of 5 starts of WCl6* on the clean face didn't stay as they were. The lowest of those became WCl5* + Cl*, 0.02 eV above the given state, which may be short-lived.", "Cl*, with the layer, moves an atom of the slab by about 1.14 Å, so it doesn't simply lie on the face as that was cut.", "On a rigid slab the saddle has no imaginary mode, so its lowest one is left out of the rates."]}, "run_times": ["a search for a fragment's layers with the learned potential PET-MAD (102 atoms): 2,948 s on 16 vCPUs (AMD EPYC).", "anneals by molecular dynamics, and relaxations with a learned potential, and not DFT (90 atoms): 122 s on one shared H100.", "relaxations with a learned potential, and not DFT (90 atoms): 1 s on one shared H100.", "rev-vdW-DF2 relaxation of a slab in our DFT code, 4 runs (90 atoms): 98 to 320 s each on 16 vCPUs (AMD EPYC, Intel Xeon).", "rev-vdW-DF2 single point on a slab in our DFT code, with a search for lower electronic states, 4 runs (90 to 97 atoms): 22 to 386 s each on 16 vCPUs (AMD EPYC, Intel Xeon).", "a search for a fragment's poses with the learned potential PET-MAD (91 atoms): 1,088 s on 16 vCPUs (AMD EPYC).", "a search for a step's saddles with the learned potential PET-MAD, 2 runs (91 to 97 atoms): 723 to 1,010 s each on 16 vCPUs (AMD EPYC).", "a search for a fragment's poses among spectators with the learned potential PET-MAD (97 atoms): 357 s on 16 vCPUs (Intel Xeon).", "rev-vdW-DF2 search for a saddle and its ends in our DFT code, with the learned potential PET-MAD choosing the steps (97 atoms): 1,065 s on 16 vCPUs (AMD EPYC).", "r²SCAN+rVV10 single point on a slab in our DFT code, with a search for lower electronic states, 2 runs (90 to 97 atoms): 190 to 1,929 s each on 16 vCPUs (AMD EPYC, Intel Xeon).", "optB88-vdW single point on a slab in our DFT code, with a search for lower electronic states, 2 runs (90 to 97 atoms): 42 to 831 s each on 16 vCPUs (AMD EPYC, Intel Xeon).", "RPBE single point on a slab in our DFT code, with a search for lower electronic states, 2 runs (90 to 97 atoms): 46 to 191 s each on 16 vCPUs (AMD EPYC).", "rev-vdW-DF2 force constants of an adsorbate by finite differences in our DFT code, 2 runs (97 atoms): 1,378 to 1,893 s each on 16 vCPUs (Intel Xeon)."]}